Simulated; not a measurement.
{"formula": "RbMnSn2Cl8", "space_group": "P-1", "property": "refractive index and optical absorption", "method": {"name": "r²SCAN+U+rVV10 by independent particles, moved to HSE06's gap, without excitons, local fields, phonons or spin–orbit coupling", "program": "dft", "known_error": "We have no test on magnets, and in our tests on 54 other crystals with direct gaps over 1.2 eV, it missed the refractive index measured below the gap by 3% on average."}, "notes": ["In a magnet one shift for all transitions is crude, and those within an ion's own shell, which colour many such crystals, are missing.", "The onsets share the error of HSE06's gap. In our tests on 44 magnetic insulators of 3d metals, HSE06 missed the measured gap, mostly an edge of absorption, by 0.7 eV on average, and was usually too wide.", "Coordinates of k are in the reciprocal axes of the conventional cell.", "The remaining notes are on the crystal's structure and ground state.", "In our tests on five chlorides and bromides, the gap in r²SCAN with a U was up to 1.5 eV too narrow.", "r²SCAN+U+rVV10 can choose the wrong magnetic order, or give one to a crystal that really has none."], "caution": "The crystal's structure or ground state is in some doubt; see the notes after the results.", "values": {"refractive_index_at_long_wavelengths": 2.07, "electronic_permittivity": 4.31, "refractive_index_at_589_nm": 2.05, "refractive_index_at_589_nm_by_polarisation": {"at 24° from a": 1.96, "at 37° from c": 2.02, "at 26° from b": 2.3}, "birefringence_at_long_wavelengths": 0.266, "birefringence_at_589_nm": 0.333, "abbe_number": null, "onset_of_direct_absorption_at_1_per_μm_eV": 1.57, "onset_above_band_gap_eV": 0.14, "onset_of_direct_absorption_at_10_per_μm_eV": 2.5, "direct_absorption_at_589_nm_per_μm": 8.3, "efficiency_of_an_ideal_solar_cell_0.5_μm_thick_by_direct_absorption_percent": 27.3}, "structure": {"cell": {"a": 6.443, "b": 6.41, "c": 8.424, "alpha": 84.61, "beta": 70.32, "gamma": 84.53}, "sites": [["Rb", "1a", 0, 0, 0], ["Mn", "1b", 0, 0, 0.5], ["Sn", "2i", 0.3917, 0.4453, 0.2639], ["Cl", "2i", 0.0852, 0.2705, 0.6207], ["Cl", "2i", 0.2025, 0.7686, 0.6266], ["Cl", "2i", 0.2415, 0.5239, 0.0078], ["Cl", "2i", 0.3664, 0.0577, 0.2247]], "relaxed_in": "r²SCAN+U+rVV10 (U = 1.7 eV on Mn)", "starting_structure": "a calculated one from the Alexandria database"}, "ground_state": {"method": "r²SCAN+U+rVV10", "program": "dft", "energy_above_hull_meV_per_atom": 122, "magnetic_order": "ferromagnetic", "kind_of_order_is_decided_in_this_method": false}, "notes_on_the_results": {"notes": ["Every transition is moved up by 0.75 eV, which makes the least direct gap 1.55 eV, as in HSE06. The band gap in HSE06 is 1.43 eV, and without a phonon or the flip of a spin nothing is absorbed between the two.", "The transition across r²SCAN+U+rVV10's least direct gap, at a point near k = (0.24, 0.49, −0.33), is weak: its Kane energy 2|p|²/m is 0.08 eV, as a mean over polarisations. No transition at that point up to 3.0 eV higher has a mean Kane energy of 1 eV.", "Some polarisation reaches 1 per μm at 1.55 eV, and at 4.10 eV all of them do, a spread of 2.55 eV. The first polarisation lies at 40° from a and the last at 50° from a, 56° apart.", "Up to 9 eV, the mean ε₂, smoothed by 0.1 eV, has peaks of 1.5 at 2.0 eV, 1.5 at 2.6 eV and 5.4 at 6.4 eV.", "Light of 589 nm lies above the direct gap, so the index there is the real part of a complex one, which we haven't tested and which can change fast with the wavelength. The mean index doesn't rise from 656 nm to 486, where it is 2.25 and 2.09, so it has no Abbe number.", "Sunlight (AM1.5G) offers 31.6 mA/cm² above the band gap of 1.43 eV, of which a film 500 nm thick on a mirror, with no reflection at its front, absorbs 26.2 by direct transitions. With only the radiative loss of a perfect absorber with that gap, a film's efficiency would be 27.3%.", "The remaining notes are on the crystal's structure and ground state.", "The crystal's relaxation moved far from the starting structure.", "The magnetic order is undecided, since the lowest states are too close to rank with confidence.", "The gap depends on the order: in r²SCAN+U+rVV10 and on the same k-points, another state, with opposed spins and no net moment, has a gap that is 0.06 eV wider."]}, "run_times": {"this_property": ["HSE06 single point with band energies (12 atoms, 24 k-points, bands at 6 k-points, spin-polarised): 45 s on 16 vCPUs (Intel Xeon).", "r²SCAN+U+rVV10 single point with independent-particle optics (12 atoms, 144 k-points, 72-point k-mesh for the optics, 120 bands, k·p interpolation between the k-points, spin-polarised): 75 s on 16 vCPUs (Intel Xeon).", "r²SCAN+U+rVV10 single point with independent-particle optics (12 atoms, 144 k-points, 1 k-point for the optics, 24 empty bands, spin-polarised): 61 s on 16 vCPUs (Intel Xeon).", "Together these used 48 vCPU-minutes."]}}